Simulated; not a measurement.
{"formula": "ZnBe2S3", "space_group": "Fdd2", "property": "Seebeck coefficient against doping and temperature", "of": {"carriers": "holes"}, "method": {"name": "Boltzmann equation at a constant relaxation time, on HSE06's bands with spin–orbit coupling, as our own script fitted them to its levels and r²SCAN's", "program": "The DFT code and BoltzTraP2 26.3.1", "known_error": "In our only tests with gaps over 1 eV in r²SCAN, on three oxides and TiCoSb, whose gaps reach 2.2 eV, it fell short of all 14 measured coefficients, typically by a third. Our checks add no k-points between the lines that a note describes, so a value can occasionally be off by several times what they show, above all where many bands cross near an edge, as in a supercell."}, "notes": ["Each mass is that of one parabolic band with as many holes and the same conductivity or Seebeck coefficient.", "The values without an axis are for grains of all orientations side by side.", "While one sign of carrier conducts, the coefficient depends on how the relaxation time changes with energy, and not on its length. The second set of values has scattering in proportion to the density of states, which in doped crystals missed measurements by more, nearly always falling short, and sometimes had the wrong sign.", "Doping only moves the Fermi level in the static crystal's bands, which is crude at 10²¹ per cm³. Phonon drag and polarons are left out, and whether the crystal can be so doped or so heated isn't calculated.", "The remaining notes are on the crystal's structure and ground state.", "The gap in r²SCAN is typically 20 to 30% too narrow, by our tests."], "caution": "Some of these results are doubtful; see the notes after them.", "values": {"net_doping_per_cm3": [1e+18, 1e+19, 1e+20, 1e+21], "seebeck_coefficient_microvolt_per_K": {"300 K": [550, 356, 185, 63], "600 K": [671, 473, 282, 118], "900 K": [731, 532, 337, 157]}, "seebeck_coefficient_with_scattering_by_density_of_states_microvolt_per_K": {"300 K": [443, 253, 107, 37], "600 K": [579, 382, 201, 72], "900 K": [652, 454, 263, 105]}, "seebeck_coefficient_by_axis_microvolt_per_K": {"a": {"300 K": [536, 343, 176, 61], "600 K": [660, 463, 273, 112], "900 K": [720, 522, 327, 148]}, "b": {"300 K": [582, 387, 206, 62], "600 K": [688, 490, 295, 124], "900 K": [744, 546, 350, 168]}, "c": {"300 K": [553, 359, 186, 66], "600 K": [674, 476, 284, 120], "900 K": [734, 536, 340, 160]}}, "conductivity_over_relaxation_time_1e18_per_ohm_m_s": {"300 K": [0.035, 0.34, 3.3, 31], "600 K": [0.032, 0.32, 3.2, 30], "900 K": [0.03, 0.3, 3.0, 28]}, "conductivity_over_relaxation_time_by_axis_1e18_per_ohm_m_s": {"a": {"300 K": [0.052, 0.51, 4.6, 39], "600 K": [0.043, 0.43, 4.2, 37], "900 K": [0.039, 0.39, 3.8, 35]}, "b": {"300 K": [0.018, 0.18, 2.0, 22], "600 K": [0.021, 0.21, 2.1, 21], "900 K": [0.021, 0.21, 2.1, 21]}, "c": {"300 K": [0.034, 0.34, 3.3, 32], "600 K": [0.033, 0.33, 3.2, 31], "900 K": [0.031, 0.31, 3.1, 30]}}, "fermi_level_below_the_valence_band_top_eV": {"300 K": [-0.09, -0.03, 0.05, 0.2], "600 K": [-0.25, -0.13, 0.0, 0.18], "900 K": [-0.44, -0.26, -0.08, 0.15]}, "conductivity_mass_in_electron_masses": {"300 K": [0.81, 0.82, 0.85, 0.91], "600 K": [0.88, 0.88, 0.89, 0.95], "900 K": [0.93, 0.93, 0.94, 0.99]}, "seebeck_mass_in_electron_masses": {"300 K": [1.5, 1.6, 1.8, 2.1], "600 K": [2.0, 2.0, 2.0, 2.2], "900 K": [2.1, 2.1, 2.1, 2.2]}, "highest_power_factor_over_relaxation_time_1e10_W_per_m_K2_s": {"300 K": 15, "600 K": 41, "900 K": 70}, "doping_at_that_power_factor_per_cm3": {"300 K": 4e+20, "600 K": 8e+20, "900 K": 1e+21}, "seebeck_coefficient_at_that_power_factor_microvolt_per_K": {"300 K": 104, "600 K": 132, "900 K": 157}, "gap_of_these_bands_eV": 4.07}, "structure": {"cell": {"a": 7.148, "b": 21.424, "c": 10.031}, "sites": [["Zn", "16b", 0.0017, 0.1696, 0], ["Be", "8a", 0, 0, 0.0005], ["Be", "8a", 0, 0, 0.4999], ["Be", "16b", 0.0009, 0.1656, 0.4991], ["S", "16b", 0.0018, 0.2576, 0.1332], ["S", "16b", 0.0161, 0.4212, 0.6233], ["S", "16b", 0.0162, 0.0825, 0.6174]], "relaxed_in": "r²SCAN", "starting_structure": "a calculated one from the Alexandria database"}, "ground_state": {"method": "r²SCAN", "program": "dft", "energy_above_hull_meV_per_atom": 19, "magnetic_order": "none"}, "notes_on_the_results": {"notes": ["The bands are r²SCAN's, corrected by a fit to HSE06's own levels at 36 k-points. Near the edges the fit misses a point that is left out of it by about 2 meV, on average.", "The bands have a gap of 4.07 eV, against a gap of 3.53 eV in r²SCAN with spin–orbit coupling.", "Within 0.3 eV of their top, the valence bands have maxima at Γ (one valley), at Γ (one valley, 0.03 eV lower), at the zone-boundary point k = (0, 1, 0) (one valley, 0.10 eV lower), at Γ (one valley, 0.12 eV lower) and further off at other points. Here k is in the reciprocal axes of the conventional cell. Valleys with a barrier of under 15 meV between them count as one. Where two bands cross, the interpolation can make the crossing look like a valley.", "The sums count the calculated bands' states within 1.2 eV of the band edges, with BoltzTraP2's limit on the Fermi function's argument (fd._FD_XMAX) set to 60. For the second set, our script finds the mean squared velocity at each energy in bins of 0.005 meV, on up to eight randomly shifted k-meshes.", "BoltzTraP2 interpolated the bands from 941 k-points that symmetry leaves distinct, and misses further points near the edges by about 1 meV. The crystal's lattice planes lie up to 10.7 Å apart, so each k-point near a band edge was put on a line of 16 across the zone, at right angles to those planes. As a check, the sums were repeated with lines of half as many, and with a Fourier series that is smoother from one line to the next, each time with other random shifts. That changes the given tables of Seebeck coefficients and conductivities by 1% or less, with a coefficient's size taken as at least 86 μV/K and at most 500.", "The highest power factor is sought among the dopings of 10¹⁷ to 10²¹ per cm³ that give the coefficient the carriers' own sign, and leave the Fermi level within 0.5 eV of the gap. At 900 K it is still rising at one of those limits."]}, "run_times": {"this_property": ["r²SCAN+SOC single point with band energies, 14 runs (24 atoms, 32 k-points): from 20 s (bands at 6 k-points) to 4.6 min (bands at 93 k-points) on 16 vCPUs, summing to 29 min.", "Gaussian-process model of a hybrid's correction to the bands, 3 runs: 3 s each on 4 vCPUs (AMD EPYC), summing to 9 s.", "HSE06+SOC single point with band energies, 3 runs (24 atoms, 15 k-points, light settings): from 3.2 min to 3.5 min (both of those: bands at 9 k-points) on 32 vCPUs (AMD EPYC), summing to 10 min.", "BoltzTraP2, band interpolation and Boltzmann transport, 3 runs (24 atoms, 28 bands): from 20 s (489 irreducible k-points) to 34 s (941 irreducible k-points) on 4 vCPUs (AMD EPYC), summing to 79 s.", "BoltzTraP2, band interpolation and search for valleys (24 atoms, 28 bands, 299 irreducible k-points): 4 s on 4 vCPUs (AMD EPYC).", "Together these used 13 vCPU-hours."]}}